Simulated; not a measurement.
{"material": "amorphous SiO₂/largely crystalline HfO₂ with an oxide layer of Ba, at 3.6×10¹⁴ cations/cm²", "family": "thinner and thicker dipole layers between amorphous silica and largely crystalline hafnia", "design": {"dopant": "Ba", "codopant": null, "share": 50, "cations": 4}, "added_cations_1e14_per_cm2": {"Ba": 3.63}, "method": "Learned potentials made this structure. NEP89 quenched the two films, and PET-MAD relaxed them, and then, with every mass set to 25 u, melted the middle of the stack at 5000 K, held it at 3200 K for 4.5 ps, cooled it to 1400 K in 9 ps and then to 100 K, and relaxed it. r²SCAN at 500 eV (PAW, Γ point, dipole correction) then relaxed it for up to 12 steps, towards 0.12 eV/Å. Atoms tagged 0 stayed where the potentials put them, and those tagged 2 moved as one body. The undoped stacks' and crystalline oxides' values were calculated beforehand in the DFT code, with the same PAW files. A threshold shift is the vacuum step of a blank, which is the same stack with a layer of HfO₂, less this stack's. The blank's layer has as many cations as this one. What HSE06 adds to the blank is taken from a blank with eight. No cell was tested for whether bonds still join the silica to the hafnia.", "check_against_measurements": "At this dose the method failed its check. With La, Al and Y, mean shifts from the blank were 0.165 V off, where predicting no shift gives 0.166, though the three came out in the measured order. From the stack with no layer, which wasn't the check's zero, they were 0.05 V off. The measured values were interpolated or scaled from other doses, and the other elements and quantities are unchecked at this one. No measured shift was compared for Ba.", "limits": "There is no silicon channel, gate metal or fixed charge, and the layer was put at the interface by hand. The potentials have no explicit long-range electrostatics. PET-MAD's energies favour large dipoles more than r²SCAN's do, so it probably exaggerates differences between layers. The slab's free faces can set its gap. The melt's height is fixed by an assumed volume for each oxide, which the added thickness mostly repeats.", "note": "This is one small glass. Its step scatters from glass to glass by 0.6 to 1.2 V, depending on the layer, so only the mean of many is a prediction. A state's shares are as the DFT code divides it among the atoms, and another division would give other shares.", "zero_of_the_shifts": "The blank only adds HfO₂ to HfO₂, which should shift nothing, yet its vacuum step lies 0.21 ± 0.05 V from that of the stack with no layer, for an unknown cause. So the zero of these shifts is unsure by about that much, and those from the blank were mostly more negative than the measured ones.", "threshold_shift_of_all_cells_V": {"mean": -0.871, "standard_error": 0.087, "cells": 127, "mean_from_the_stack_with_no_layer": -0.658}, "r2SCAN": {"vacuum_step_hafnia_less_silica_eV": -0.639, "slab_gap_eV": 4.05, "highest_filled_state_shares": {"O": 0.95, "Si": 0.0, "Hf": 0.05, "Ba": 0.01}, "lowest_empty_state_shares": {"O": 0.4, "Si": 0.0, "Hf": 0.6, "Ba": 0.0}, "threshold_shift_V": -0.589, "largest_force_left_eV_per_angstrom": 0.084, "dopants": {"Ba": {"effective_coordination_number": 6.09, "oxygen_bond_angstrom": 2.751, "share_of_its_oxygens_on_Si": 0.41, "share_of_its_oxygens_on_Hf": 0.73}}, "Si_O_Si_bridges": 46, "oxygens_on_one_Si": 5, "O_O_bonds": 0}, "structure_from_the_learned_potentials": {"cell_angstrom": [10.5, 10.5, 28.0], "elements": "O Si Si O O O Si O O O O Si O Si Si O Si Si O O O Si Si O O O O O O O O O Si O O O Si Si O O O Si O O O O Si O Si O Si O O O O Si O O Si Si O O Si Si O O Si O Si O O O Hf O O Hf O O Hf O O O Hf Hf Hf O O Hf O O Hf O O Hf O O O Hf O O O O O O Hf Hf O O O O O O O O O O O Hf Hf O O O O O O Hf Hf O O Hf O O Hf Hf Hf O O O O Hf O Hf Hf Hf Ba O O Ba Ba O O Ba", "tags": "11011110011110101111101110110111100101000000001100000110011111001001000012212211222112212211122211111112211121121222122111212212221122222111122111111111", "positions_angstrom": [[1.03, 2.39, 9.893], [1.603, 7.957, 9.427], [0.545, 3.571, 8.876], [0.398, 1.741, 12.637], [0.145, 4.757, 9.93], [7.237, 3.443, 12.553], [4.925, 0.643, 12.172], [4.433, 6.752, 5.29], [5.133, 9.379, 5.785], [8.391, 9.069, 10.348], [4.858, 5.485, 9.521], [10.383, 5.934, 11.062], [7.146, 2.638, 15.052], [8.955, 9.348, 6.926], [5.728, 8.585, 11.469], [5.259, 4.156, 5.345], [1.605, 6.683, 13.475], [8.32, 7.614, 10.967], [2.928, 6.094, 14.169], [5.054, 1.078, 10.593], [9.076, 2.639, 10.828], [8.358, 6.497, 8.18], [2.957, 8.954, 11.899], [9.052, 5.044, 11.803], [5.256, 1.814, 13.211], [4.256, 7.725, 7.727], [8.55, 6.537, 9.783], [1.094, 5.847, 12.196], [6.817, 6.023, 8.103], [4.272, 7.992, 11.848], [9.454, 7.349, 12.063], [5.98, 9.903, 12.407], [5.896, 0.206, 9.485], [9.848, 2.943, 7.902], [9.446, 10.3, 8.14], [6.848, 7.433, 11.66], [4.066, 5.213, 5.723], [0.004, 1.892, 11.115], [5.896, 3.523, 7.756], [5.955, 1.586, 5.83], [10.474, 4.151, 5.613], [6.244, 3.152, 6.21], [1.408, 8.662, 7.963], [2.59, 8.597, 5.722], [10.284, 9.016, 6.0], [8.441, 7.936, 7.5], [8.106, 3.837, 11.243], [10.036, 0.373, 10.623], [6.064, 0.06, 6.444], [7.864, 3.404, 6.023], [1.165, 8.214, 6.43], [2.559, 4.74, 5.276], [1.379, 4.453, 7.779], [7.434, 0.737, 9.558], [3.448, 10.436, 12.409], [1.242, 4.994, 6.227], [0.971, 6.608, 6.259], [2.594, 6.681, 9.379], [6.244, 3.021, 13.766], [8.846, 10.442, 9.626], [5.716, 9.142, 9.947], [7.093, 4.17, 10.015], [9.262, 3.897, 6.688], [3.867, 6.323, 8.516], [2.222, 9.066, 10.47], [5.434, 0.229, 7.944], [4.122, 8.143, 6.129], [0.32, 7.293, 10.087], [6.134, 4.733, 8.817], [9.126, 5.378, 7.329], [7.634, 10.082, 6.287], [3.843, 5.244, 7.322], [3.663, 2.215, 17.393], [5.442, 7.719, 20.908], [5.441, 10.443, 20.714], [8.981, 0.576, 18.557], [8.941, 7.719, 20.906], [7.193, 5.233, 22.669], [0.361, 6.918, 16.616], [0.599, 3.846, 18.54], [8.944, 10.442, 20.715], [0.191, 2.792, 22.719], [8.941, 3.94, 22.296], [9.218, 4.486, 18.449], [6.941, 2.463, 17.104], [3.69, 5.234, 22.669], [8.94, 2.468, 20.906], [5.38, 5.227, 18.413], [3.691, 8.041, 22.721], [7.191, 2.791, 22.724], [8.742, 7.896, 18.754], [0.312, 1.158, 19.122], [7.134, 4.105, 18.343], [8.943, 9.189, 22.298], [0.192, 8.041, 22.72], [0.192, 10.484, 22.671], [1.308, 8.635, 16.92], [2.125, 5.09, 18.665], [2.092, 0.928, 17.002], [2.043, 5.857, 16.8], [7.22, 6.56, 19.072], [1.957, 8.29, 13.017], [10.167, 9.329, 18.65], [0.19, 5.234, 22.669], [1.942, 3.939, 22.296], [7.603, 9.227, 16.139], [9.552, 5.169, 16.611], [2.801, 3.315, 15.845], [7.191, 10.482, 22.671], [3.796, 1.158, 19.121], [5.236, 3.634, 16.813], [8.943, 5.193, 20.711], [3.747, 6.365, 19.134], [1.942, 10.442, 20.714], [5.442, 5.193, 20.713], [5.442, 2.468, 20.908], [5.333, 1.114, 17.04], [5.442, 3.94, 22.296], [7.191, 6.604, 21.195], [5.754, 9.126, 16.706], [7.078, 1.321, 19.017], [10.457, 6.493, 18.859], [1.942, 2.468, 20.906], [8.835, 7.711, 16.74], [3.692, 2.792, 22.722], [3.691, 1.353, 21.197], [3.981, 4.845, 15.435], [7.192, 8.041, 22.723], [1.941, 5.193, 20.713], [1.942, 9.189, 22.297], [8.494, 0.443, 16.53], [3.589, 9.248, 18.395], [0.191, 6.603, 21.195], [5.442, 9.19, 22.298], [0.19, 1.353, 21.196], [1.941, 7.72, 20.904], [3.691, 10.483, 22.672], [4.96, 6.132, 16.635], [3.655, 3.861, 18.641], [1.701, 10.096, 18.446], [7.473, 9.387, 18.54], [7.191, 1.354, 21.197], [3.691, 6.604, 21.195], [5.338, 10.184, 18.534], [8.154, 6.128, 14.206], [8.969, 2.585, 17.661], [0.405, 6.916, 14.564], [0.338, 2.662, 15.823], [3.61, 8.342, 15.904], [7.944, 8.73, 14.312], [5.345, 4.329, 14.078], [10.02, 9.727, 13.184]]}, "structure_after_r2SCAN": {"cell_angstrom": [10.5, 10.5, 28.0], "elements": "O Si Si O O O Si O O O O Si O Si Si O Si Si O O O Si Si O O O O O O O O O Si O O O Si Si O O O Si O O O O Si O Si O Si O O O O Si O O Si Si O O Si Si O O Si O Si O O O Hf O O Hf O O Hf O O O Hf Hf Hf O O Hf O O Hf O O Hf O O O Hf O O O O O O Hf Hf O O O O O O O O O O O Hf Hf O O O O O O Hf Hf O O Hf O O Hf Hf Hf O O O O Hf O Hf Hf Hf Ba O O Ba Ba O O Ba", "tags": "11011110011110101111101110110111100101000000001100000110011111001001000012212211222112212211122211111112211121121222122111212212221122222111122111111111", "positions_angstrom": [[1.079, 2.415, 9.893], [1.593, 7.946, 9.408], [0.545, 3.571, 8.876], [0.387, 1.794, 12.623], [0.08, 4.771, 9.872], [7.211, 3.254, 12.383], [4.856, 0.683, 12.123], [4.433, 6.752, 5.29], [5.133, 9.379, 5.785], [8.401, 9.089, 10.368], [4.862, 5.488, 9.518], [10.315, 5.94, 11.016], [7.111, 2.676, 14.891], [8.955, 9.348, 6.926], [5.709, 8.617, 11.461], [5.259, 4.156, 5.345], [1.558, 6.713, 13.316], [8.29, 7.63, 10.962], [2.923, 6.174, 13.954], [5.028, 1.103, 10.546], [9.119, 2.621, 10.726], [8.358, 6.497, 8.18], [2.931, 8.99, 11.818], [9.025, 4.988, 11.781], [5.129, 1.859, 13.169], [4.256, 7.725, 7.727], [8.537, 6.545, 9.784], [1.074, 5.808, 12.083], [6.817, 6.023, 8.103], [4.245, 8.029, 11.817], [9.436, 7.289, 12.015], [5.918, 9.952, 12.382], [5.903, 0.22, 9.48], [9.848, 2.943, 7.902], [9.446, 10.3, 8.14], [6.814, 7.454, 11.634], [4.066, 5.213, 5.723], [0.035, 1.896, 11.085], [5.896, 3.523, 7.756], [5.955, 1.586, 5.83], [10.474, 4.151, 5.613], [6.244, 3.152, 6.21], [1.408, 8.662, 7.963], [2.59, 8.597, 5.722], [10.284, 9.016, 6.0], [8.441, 7.936, 7.5], [8.121, 3.783, 11.172], [10.075, 0.371, 10.611], [6.064, 0.06, 6.444], [7.864, 3.404, 6.023], [1.165, 8.214, 6.43], [2.559, 4.74, 5.276], [1.379, 4.453, 7.779], [7.444, 0.742, 9.562], [3.382, 10.473, 12.342], [1.242, 4.994, 6.227], [0.971, 6.608, 6.259], [2.585, 6.67, 9.366], [6.197, 3.035, 13.613], [8.862, 10.452, 9.634], [5.726, 9.158, 9.935], [7.126, 4.155, 9.954], [9.262, 3.897, 6.688], [3.867, 6.323, 8.516], [2.246, 9.094, 10.375], [5.434, 0.229, 7.944], [4.122, 8.143, 6.129], [0.298, 7.306, 10.05], [6.134, 4.733, 8.817], [9.126, 5.378, 7.329], [7.634, 10.082, 6.287], [3.843, 5.244, 7.322], [3.544, 2.296, 17.095], [5.334, 7.782, 20.602], [5.333, 10.505, 20.408], [8.917, 0.623, 18.215], [8.834, 7.781, 20.6], [7.086, 5.295, 22.363], [0.294, 6.99, 16.413], [0.542, 3.876, 18.236], [8.836, 10.505, 20.409], [0.083, 2.855, 22.413], [8.834, 4.002, 21.99], [9.176, 4.507, 18.152], [6.81, 2.592, 16.921], [3.583, 5.296, 22.363], [8.832, 2.531, 20.6], [5.319, 5.368, 18.143], [3.583, 8.104, 22.415], [7.083, 2.854, 22.418], [8.635, 7.968, 18.474], [0.224, 1.214, 18.806], [7.067, 4.207, 18.129], [8.835, 9.252, 21.992], [0.084, 8.104, 22.414], [0.085, 10.546, 22.365], [1.208, 8.737, 16.608], [2.059, 5.129, 18.38], [2.001, 0.994, 16.679], [1.981, 5.957, 16.55], [7.053, 6.681, 18.768], [1.884, 8.322, 12.876], [10.093, 9.354, 18.395], [0.083, 5.296, 22.363], [1.834, 4.002, 21.99], [7.538, 9.267, 15.857], [9.481, 5.194, 16.318], [2.739, 3.416, 15.548], [7.084, 10.544, 22.365], [3.661, 1.213, 18.811], [5.159, 3.763, 16.563], [8.836, 5.255, 20.406], [3.654, 6.436, 18.83], [1.835, 10.504, 20.408], [5.334, 5.256, 20.407], [5.334, 2.531, 20.602], [5.221, 1.235, 16.752], [5.334, 4.002, 21.99], [7.083, 6.667, 20.889], [5.662, 9.285, 16.384], [6.99, 1.372, 18.697], [10.341, 6.534, 18.566], [1.834, 2.53, 20.6], [8.736, 7.728, 16.47], [3.584, 2.855, 22.416], [3.584, 1.415, 20.891], [3.97, 4.916, 15.175], [7.084, 8.103, 22.417], [1.833, 5.255, 20.407], [1.834, 9.251, 21.991], [8.691, 0.335, 16.167], [3.503, 9.31, 18.094], [0.083, 6.666, 20.889], [5.335, 9.252, 21.992], [0.082, 1.416, 20.89], [1.834, 7.782, 20.598], [3.584, 10.546, 22.366], [4.931, 6.254, 16.343], [3.578, 3.92, 18.366], [1.619, 10.174, 18.146], [7.396, 9.468, 18.199], [7.083, 1.416, 20.891], [3.583, 6.667, 20.889], [5.235, 10.268, 18.214], [8.052, 6.083, 14.145], [8.863, 2.62, 17.341], [0.353, 6.951, 14.382], [0.251, 2.686, 15.428], [3.529, 8.404, 15.636], [7.873, 8.704, 14.056], [5.384, 4.413, 13.849], [10.016, 9.733, 13.229]]}, "run_times": ["melt and quench of 2 cells with the learned potential PET-MAD, 64 runs (152 atoms): 2,449 to 5,325 s each on 4 vCPUs (AMD EPYC, Intel Xeon).", "r²SCAN relaxation, 127 runs (152 atoms): 85 to 1,193 s each on 16 vCPUs (AMD EPYC, Intel Xeon).", "HSE06 single point, 4 runs (152 atoms): 328 to 542 s each on 16 vCPUs (AMD EPYC)."]}